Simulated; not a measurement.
{"step": "SiFI3* → SiI3* + F*", "face": "hexagonal MoSi₂(10-11)", "about": "Part of a network of reactions for the thermal atomic layer deposition of MoSi2 on itself. The slab was cut from the crystal at rev-vdW-DF2's lattice (a = 4.612, c = 6.600 Å), and is 6.8 Å thick, with its lowest 45% of atoms held and Si outermost. In rev-vdW-DF2 it had the lowest surface energy, by only 0.7%, of 24 endings of 6 low-index faces that aren't polar, each in its smallest cell, at chemical potentials midway between those of the film's equilibria with its two neighbouring solids. In rev-vdW-DF2's tests of this slab with Cl, CO and an adatom, a finer k-mesh than the energies' moved an energy of adsorption by up to 0.02 eV (1.5%), a wider cell (where the site was the same) by 0.02 eV (1.3%), and more held layers by 0.03 eV (2.0%), where the percentages are of those energies' mean size. The solid MoSi2 of a cycle's reactions is the usual form, against which this one's static energy is +0.028 eV an atom in rev-vdW-DF2. The film is taken to be this form of the crystal, though it may grow in another, or be amorphous.", "method": "Plane-wave PAW DFT in our DFT code. rev-vdW-DF2 made the structures and vibrations, from starts that learned potentials proposed, and r²SCAN+rVV10, optB88-vdW and RPBE are single points on those structures. optB88-vdW is close kin to rev-vdW-DF2, so their agreement shows little, and RPBE has no dispersion, so it binds large fragments too weakly. A star marks what is adsorbed. Each fragment is alone in its cell on a clean face, where a film that grows is crowded and rough. Energies are electronic, with no zero-point energy unless they say so. The slab is Mo18Si42, with its lowest 27 atoms held, in a cell of 1.07 nm² by 25 Å, with a dipole correction. Its k-mesh is 2×2 shifted for structures and 3×3 for energies, which are extrapolated from a Gaussian smearing of 0.2 eV. Each energy had a search for lower electronic states. rev-vdW-DF2's also tested for a magnet, and the other methods have spin only where it found one. Wavenumbers are with the slab held still, so by the reduced mass the stretch of a bond to one of its atoms is too low, by up to about half where that atom is much the lighter. Reactants and products are each at their lowest found, and apart, from runs that aren't among those timed here. For a metal complex that any cycle doses, a whole silane, H2, O2, O3 and N2O, that is only among the forms in which it lands from the gas. Free molecules and solids were relaxed in rev-vdW-DF2 too, in cells and meshes of their own, and each method has one cutoff for them and the slab. Atoms count as bonded within 1.22 times the sum of their covalent radii plus 0.1 Å, and hollows of different stacking aren't told apart.", "search": "The learned potential PET-MAD began 36 scans and 80 guesses with the bonds half made, and refined the lowest, which it also tried at 24 other places. Another learned potential climbed from 32 copies of the lowest tops. DFT tried 1 of the lowest paths, and a lower one may exist. Moves between sites and conformers are taken to be faster than the step. One calculator jumped between all these structures, which is the likely cause of any warning on its trajectory's energy.", "known_errors": ["Against 15 barriers of small molecules on Ru, Rh, Ir and NiAl, derived from measurements (three are those of functionals that match molecular beams, one of them RPBE), the mean absolute error was 0.41 eV (46% of the mean size) in rev-vdW-DF2, 0.50 (55%) in r²SCAN+rVV10, 0.35 (39%) in optB88-vdW and 0.16 (18%) in RPBE. On average rev-vdW-DF2 put the 7 from the gas 0.56 eV (77%) too low, the 5 splittings on the surface 0.29 eV (31%) too low and the 3 recombinations 0.28 eV (22%) too high. In rev-vdW-DF2, 29 differences between them of over 0.2 eV (0.87 on average) were 58% off, and 86% had the right sign. So rev-vdW-DF2 missed our pass mark (0.2 eV and 25%, with differences under 50% off and 85% right in sign). RPBE met it. Trends between faces are barely tested. No measured case had a halogen, a precursor or a large ligand, or was on Mo or a silicide.", "A random 162 steps were searched again on PET-MAD alone, about three times as hard and from another seed. In rev-vdW-DF2 its top was over 0.1 eV lower (about 14% of a typical barrier) in 24, and that much higher in 11. Only 10 of the lower ones were converged saddles that lead to the products, and those were at most 0.5 eV lower.", "As a test of the program alone, VASP made r²SCAN+rVV10 single points on the same structures for 1099 steps of smaller fragments without spin. Its barriers differed from our DFT code's by a mean 0.004 eV (0.6% of their mean size), and by at most 0.03."], "outcome": "The top is a saddle that was converged on DFT's forces, with a negative curvature along its mode. DFT relaxations from its two sides gave the structures before and after it. Those could stop at 0.05 eV/Å, so either may be a shelf and no true minimum.", "top_above_the_reactants_eV": {"rev-vdW-DF2": 0.99, "r²SCAN+rVV10": 1.11, "optB88-vdW": 1.03, "RPBE": 1.09, "range": "0.12 eV, 11% of their mean size (0.12 eV without RPBE)"}, "top_above_the_free_molecule_eV": {"rev-vdW-DF2": 0.3, "r²SCAN+rVV10": 0.42, "optB88-vdW": 0.21, "RPBE": 1.41, "range": "1.20 eV, 205% of their mean size (0.21 eV without RPBE)", "signs": "agree"}, "rates": {"about": "By transition-state theory, at kT/h over the highest in free energy of the top and the two sides, with no tunnelling, diffusion or count of equivalent paths. Where two fragments meet, a constant is per site, and is to be multiplied by both coverages. The adsorbate's atoms vibrate harmonically on a rigid slab, with imaginary modes and those under 50 cm⁻¹ raised to that, which understates the entropy of what is loosely bound.", "°C": [200, 300, 400], "forward": {"rev-vdW-DF2_zero_point_change_to_the_top_eV": -0.04, "rev-vdW-DF2_prefactor_over_the_top_at_300_°C_per_s": "2.5e+12", "log10_rate_constant_per_s": {"rev-vdW-DF2": [2.2, 4.0, 5.3], "r²SCAN+rVV10": [0.9, 2.9, 4.4], "optB88-vdW": [1.8, 3.7, 5.0], "RPBE": [1.1, 3.1, 4.5], "range": [1.3, 1.1, 0.9], "range_without_RPBE": [1.3, 1.1, 0.9]}}, "backward": {"rev-vdW-DF2_zero_point_change_to_the_top_eV": -0.01, "rev-vdW-DF2_prefactor_over_the_top_at_300_°C_per_s": "3.3e+12", "log10_rate_constant_per_s": {"rev-vdW-DF2": [-8.4, -4.8, -2.2], "r²SCAN+rVV10": [-10.2, -6.3, -3.5], "optB88-vdW": [-6.9, -3.5, -1.1], "RPBE": [-2.8, -0.1, 1.7], "range": [7.4, 6.2, 5.2], "range_without_RPBE": [3.3, 2.8, 2.4]}}, "from_the_gas": {"about": "Of an ideal gas that is trapped at every collision, and then either leaves or takes this step, on 15 sites a nm².", "collisions_per_site_and_s_at_10_Pa": [3900.0, 3500.0, 3300.0], "log10_chance_per_collision": {"rev-vdW-DF2": [-8.4, -7.7, -7.2], "r²SCAN+rVV10": [-9.7, -8.8, -8.1], "optB88-vdW": [-7.5, -6.9, -6.5], "RPBE": [-20.3, -17.5, -15.5], "range": [12.8, 10.6, 9.0], "range_without_RPBE": [2.2, 1.9, 1.6]}}}, "in_rev-vdW-DF2": {"apart": {"SiFI3*": "no bond to the slab", "F*": "F to 1 Si", "SiI3*": "Si to 1 Mo and 2 Si; I to 1 Si; I to 1 Mo and 1 Si"}, "along_the_path": {"before": {"eV_against_the_top_on_the_structures_mesh": -0.89, "parting_F1–Si2_Å": 1.6, "bonded": "no bond to the slab"}, "top": {"eV_against_the_top_on_the_structures_mesh": 0.0, "parting_F1–Si2_Å": 1.76, "bonded": "F to 1 Si; Si to 1 Si"}, "after": {"eV_against_the_top_on_the_structures_mesh": -1.36, "parting_F1–Si2_Å": 3.48, "bonded": "F to 1 Si; Si to 1 Si"}}, "at_the_top": {"bonds_to_the_slab_Å": {"F1–Si(s)": [2.08], "Si2–Si(s)": [2.62]}, "own_bonds_Å": {"F1–Si2": 1.76, "Si2–I3": 2.53, "Si2–I4": 2.49, "Si2–I5": 2.57}, "bader_charge_e": -0.4, "bader_charges_e": {"F1": -0.9, "Si2": 1.6, "I3": -0.39, "I4": -0.39, "I5": -0.33}, "work_function_eV": {"clean": 5.07, "with_it": 5.53}, "largest_move_of_a_slab_atom_Å": 0.1, "wavenumbers_cm-1": "55i 9 18 21 36 48 69 79 103 126 180 248 313 359 454", "structure_Å": "F1 0.00 0.00 1.48; Si2 0.48 -1.41 2.43; I3 -0.61 -0.28 4.41; I4 2.88 -1.31 3.06; I5 -0.64 -3.69 2.81; Si(s) -0.27 0.05 -0.58; Si(s) 0.87 -2.34 0.01"}}, "notes": ["SiFI3* is taken as it lands from the gas, with no full bond from its Si to the slab. A form with one may be much lower, and may be the one in which it lands on another face.", "In RPBE the reactant lies above the free molecule at this structure, so that method's rates here mean little."], "notes_on_the_results": {"doubts": ["SiI3* moves an atom of the slab by 0.9 Å, so it doesn't simply lie on the face as that was cut."]}, "run_times": ["a search for a fragment's poses with the learned potential PET-MAD (65 atoms): 458 s on 16 vCPUs (Intel Xeon).", "a search for a step's saddles with the learned potential PET-MAD (65 atoms): 2,611 s on 16 vCPUs (AMD EPYC).", "rev-vdW-DF2 search for a saddle and its ends in our DFT code, with the learned potential PET-MAD choosing the steps (65 atoms): 441 s on 16 vCPUs (Intel Xeon).", "rev-vdW-DF2 relaxation of a slab in our DFT code (60 atoms): 35 s on 16 vCPUs (Intel Xeon).", "rev-vdW-DF2 single point on a slab in our DFT code, with a search for lower electronic states, 3 runs (60 to 65 atoms): 21 to 615 s each on 16 vCPUs (AMD EPYC, Intel Xeon).", "r²SCAN+rVV10 single point on a slab in our DFT code, with a search for lower electronic states, 2 runs (60 to 65 atoms): 94 to 179 s each on 16 vCPUs (Intel Xeon).", "optB88-vdW single point on a slab in our DFT code, with a search for lower electronic states, 2 runs (60 to 65 atoms): 30 to 38 s each on 16 vCPUs (AMD EPYC, Intel Xeon).", "RPBE single point on a slab in our DFT code, with a search for lower electronic states, 2 runs (60 to 65 atoms): 33 to 63 s each on 16 vCPUs (Intel Xeon).", "searches for saddles and their ends with a learned potential, and not DFT (65 atoms): 22 s on one shared H100.", "rev-vdW-DF2 force constants of an adsorbate by finite differences in our DFT code (65 atoms): 425 s on 16 vCPUs (Intel Xeon)."]}